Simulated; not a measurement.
{"formula": "BiIn3Te6", "space_group": "P2_1/m", "property": "point defect", "of": {"defect": "Te on Bi's site"}, "method": {"name": "HSE06 supercell at one k-point, with the atoms held where r²SCAN+rVV10 left them after a search in PBEsol, and corrected for its size", "program": "VASP 6.6.1, with our DFT code for the band gap and the permittivities, and pydefect 0.10.1 for the correction", "known_error": "This sort of defect wasn't checked systematically, but donors' levels deeper than 0.1 eV were 0.3 eV from measured ones on average, and anion vacancies' 0.5 eV; those tests had no host whose gap r²SCAN closes."}, "notes": ["Charges from +1 to −1 were calculated, in a supercell of 60 atoms whose images lie 12.5 Å apart. There, at one mean-value k-point, away from Γ, VASP relaxed eleven defect structures with PBEsol, and then, with r²SCAN+rVV10, the best at each charge that the defect held. A relaxation stops, often at its first step in the second functional, once it is predicted to gain under 4 meV more in the first or 8 meV in the second, and that gain is counted. One that runs out of steps may have up to 50 meV left. The size correction (after Kumagai and Oba) uses a static permittivity of 19 to 107 by axis, from our DFT code's perturbation theory with r²SCAN. That functional gives this crystal a direct gap of only 0.51 eV, so the permittivity is a rough one, from a coarse k-mesh that avoids the points of high symmetry.", "Only the nearest neighbours are listed, so longer bonds may be left out.", "The remaining notes are on the crystal's structure and ground state.", "Without spin–orbit coupling, the gap in r²SCAN+rVV10 of a compound of Pb, Bi or Po can be far wider than the real one, as it is in PbTe and Bi₂Te₃."], "caution": "Some of these results are doubtful; see the notes after them.", "structure": {"cell": {"a": 12.458, "b": 4.265, "c": 13.889, "beta": 116.92}, "sites": [["Bi", "2e", 0.2268, 0.25, 0.2398], ["In", "2e", 0.2086, 0.25, 0.9373], ["In", "2e", 0.4576, 0.25, 0.6641], ["In", "2e", 0.8454, 0.25, 0.3108], ["Te", "2e", 0.0066, 0.25, 0.7225], ["Te", "2e", 0.2067, 0.25, 0.5665], ["Te", "2e", 0.4352, 0.25, 0.1875], ["Te", "2e", 0.6366, 0.25, 0.5903], ["Te", "2e", 0.6503, 0.25, 0.1016], ["Te", "2e", 0.8723, 0.25, 0.961]], "relaxed_in": "r²SCAN+rVV10", "starting_structure": "a calculated one from the Alexandria database"}, "values": {"host_band_gap_eV": 0.24, "stable_charges": [1, 0], "further_charges_may_be_stable": true, "transition_levels": [{"charges": "+1/0", "above_valence_band_eV": null, "below_conduction_band_eV": null}]}, "ground_state": {"method": "r²SCAN+rVV10", "program": "our DFT code", "energy_above_hull_meV_per_atom": 69, "magnetic_order": "none"}, "notes_on_the_results": {"notes": ["VASP then ran HSE06 on four of the defect's structures and on the perfect cell, with the atoms held. Those are the states that were stable in r²SCAN or might become so, and the hybrid hasn't tested any other charge. The valence-band top is the perfect cell's highest level, moved by r²SCAN's step from its k-point to the true top, and the gap of 0.2 eV is HSE06's by our DFT code. Spin–orbit coupling is left out, and may narrow that gap by up to about 1 eV.", "As the Fermi level rises through the gap, the defect's charge goes from +1 to 0. (+1/0) isn't settled: at a charge of 0, not every starting structure settled in the search for a distortion that traps its electron. It isn't known whether the defect can turn negative.", "Counting from the valence-band top, the study from r²SCAN+rVV10's energies, in the same gap, has (+1/0) not settled.", "At a charge of +1, it has 5 Te at 2.95 to 3.18 Å, where Bi had 5 Te at 3.00 to 3.28 Å.", "These further numbers aren't settled. By HSE06's own states, at +1, 0 and −1, (+1/0) lies 0.21 eV inside the conduction band. The energy of so spread an electron depends on the cell. At its one k-point, the perfect crystal's lowest empty level lies 0.38 eV above the conduction-band bottom, and the electron gains up to 0.07 eV by exchange with itself.", "The remaining notes are on the crystal's structure and ground state.", "Spin–orbit coupling takes the ground state's density of states at the Fermi level from 0.00 to 0.02 per eV per atom."]}, "run_times": {"this_property": ["Our DFT code, r²SCAN single point (20 atoms, 18 k-points): 22 s on 4 vCPUs (AMD EPYC).", "Our DFT code, r²SCAN single point (20 atoms, 70 k-points): 16 s on 16 vCPUs (AMD EPYC).", "Our DFT code, r²SCAN single point with band energies, 4 runs (20 atoms, 40 k-points): from 16 s (bands at 15 k-points) to 37 s (bands at 83 k-points) on 16 vCPUs (AMD EPYC), summing to 91 s.", "Our DFT code, HSE06 single point with band energies, 5 runs (20 atoms, 18 k-points): from 5.8 min (bands at 10 k-points) to 11 min (bands at 6 k-points) on 32 vCPUs, summing to 41 min.", "Our DFT code, r²SCAN single point with band energies (20 atoms, 48 k-points, bands at 4 k-points): 16 s on 16 vCPUs (AMD EPYC).", "Our DFT code, r²SCAN DFPT permittivity and Born charges with their ground state (20 atoms, 15 k-points): 6.9 min on 16 vCPUs (AMD EPYC).", "Our DFT code, r²SCAN DFPT Γ-point phonons with their ground state (20 atoms, 15 k-points): 40 min on 16 vCPUs (AMD EPYC).", "pydefect, finite-size charge corrections, 12 runs: 2 to 3 s each on 4 vCPUs, summing to 32 s.", "Its runs, timed or not, include those on the perfect crystal, and the semilocal search for the defect's structures."]}}